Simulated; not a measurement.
{"formula": "K2CuMnSe4", "space_group": "Fddd", "property": "electric field gradients and quadrupole couplings", "method": {"name": "r²SCAN+rVV10", "program": "dft", "known_error": "In our tests on 74 crystals, none a known magnet or with a U, 83 quadrupole couplings lay typically 10% from the measured ones, but small ones can be far off, and in four salts with nearly degenerate d orbitals Fe's Mössbauer splittings were mostly 1.6 to 3 times too large."}, "notes": ["The gradients are for atoms at rest. Vzz is the tensor's principal value of largest size. A coupling is the size of eQVzz/h, for the isotope's tabulated quadrupole moment Q (Stone, IAEA, INDC(NDS)-0833, 2021).", "The gradients are those of the magnetic state, whose order, uneven filling of the orbitals or slight distortion can give a site a gradient or an asymmetry that the structure's symmetry forbids. Where it makes a site's atoms differ, the largest is given. An NQR line leaves out the hyperfine field of that order, which would split it.", "The remaining notes are on the crystal's structure and ground state.", "r²SCAN+rVV10 can give a metal moments that are too large, or that the real one lacks, and can choose the wrong order."], "caution": "Some of these results are doubtful; see the notes after them.", "structure": {"origin_choice": 2, "cell": {"a": 5.722, "b": 12.934, "c": 22.575}, "sites": [["K", "16g", 0.125, 0.125, 0.4425], ["Cu", "8a", 0.125, 0.125, 0.125], ["Mn", "8b", 0.125, 0.125, 0.625], ["Se", "32h", 0.1088, 0.2743, 0.9331]], "relaxed_in": "r²SCAN+rVV10", "starting_structure": "a calculated one from the Alexandria database"}, "values": {"sites": {"K": {"Vzz_1e21_V_per_m2": 0.65, "asymmetry": 0.94, "isotope": "39K", "quadrupole_coupling_size_MHz": 0.947, "highest_NQR_line_MHz": 0.539}, "Cu": {"Vzz_1e21_V_per_m2": -0.37, "asymmetry": 0.07, "Vzz_axis": "along a", "isotope": "63Cu", "quadrupole_coupling_size_MHz": 1.94, "highest_NQR_line_MHz": 0.973}, "Mn": {"Vzz_1e21_V_per_m2": 0.53, "asymmetry": 0.02, "isotope": "55Mn", "quadrupole_coupling_size_MHz": 4.25, "highest_NQR_line_MHz": 1.27}, "Se": {"Vzz_1e21_V_per_m2": 15.3, "asymmetry": 0.94}}}, "ground_state": {"method": "r²SCAN+rVV10", "program": "dft", "energy_above_hull_meV_per_atom": 62, "magnetic_order": "ferromagnetic", "kind_of_order_is_decided_in_this_method": false}, "notes_on_the_results": {"notes": ["By Löwdin's projections, Cu's d orbitals hold 9.68 electrons, and dxy + dx²−y² − (dxz + dyz)/2 − dz² is +0.04, with z along the axis of Vzz. These counts move charge from anions to cations, so they compare only between sites with like neighbours, and to about 0.03 electron. A positive imbalance makes Vzz more positive, but uneven p orbitals, which aren't counted, often outweigh it.", "At K, Mn and Se, a coarser mesh of k-points may change the gradient by up to a quarter, or by 0.04 × 10²¹ V/m² where it is small.", "Where the asymmetry is near 1, Vzz's sign and axis say little.", "The remaining notes are on the crystal's structure and ground state.", "The magnetic order is undecided, since the lowest states are too close to rank with confidence.", "The ground state's bands, in r²SCAN+rVV10, touch or overlap only slightly, and that functional can close a real gap."]}, "run_times": {"this_property": ["r²SCAN+rVV10 single point with electric field gradients, 2 runs (16 atoms, spin-polarised): 99 s (240 k-points) and 3.1 min (540 k-points) on 16 vCPUs (Intel Xeon).", "r²SCAN+rVV10 single point (16 atoms, 240 k-points, spin-polarised): 2.3 min on 16 vCPUs (Intel Xeon).", "Together these used 1.9 vCPU-hours."]}}